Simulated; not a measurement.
{"series": "dissociative adsorption, as the face changes (reaction: NH₃(g) → NH₂* + H*; crystal: InN; cover of the other sites: none)", "what_changes": "the face", "about": "These values are gathered from the members' own records, and the series may have further members that aren't given here. A pair of members is compared in the methods that have both. The methods disagree on it if two put it in opposite orders, each by more than any stated margin, and it's otherwise too close to tell if one is within that margin. Signs are counted likewise. A percentage is null where the mean size is within the margin. Agreement between methods doesn't show that they're right.", "quantities": [{"quantity": "the barrier from the lowest earlier minimum on the surface to the saddle, in eV", "methods_and_checks": ["Plane-wave PAW DFT on slabs in the DFT code, with no zero-point terms. A learned potential proposed the structures, r²SCAN+rVV10 converged them, and any other method is a single point on those. This sort of step missed our check against measurements. Against 3 measured activation energies of hydrides' and HCl's sticking on Si(001) and Ge(001), with zero-point terms added and the lowest of our mechanisms for each, r²SCAN+rVV10 was off by 0.33 eV on average (98% of their mean size), and too low in each. On the same structures the error was 0.26 eV (77%) in HSE06-D3(BJ), 0.21 eV (62%) in rev-vdW-DF2, 0.19 eV (57%) in RPBE. An apparent activation energy of sticking is only a rough measure of the saddle's energy from the gas. RPBE has no dispersion term, so can put a state that dispersion binds, as it does a large adsorbed molecule, far too high. The methods' agreement is therefore also counted without it."], "members": [{"member": "(000-1)-2×2 with metal adatoms, at an adatom and the nearest rest atom (bare In and bare N)", "r²SCAN+rVV10": 0.15, "HSE06-D3(BJ)": 0.17, "rev-vdW-DF2": 0.12, "RPBE": 0.17}, {"member": "(0001)-2×2 with metal adatoms, at an adatom and the nearest rest atom (bare In and bare In)", "note": "Its own record lists a doubt. One of its states has partly filled levels, and so no true spin state.", "r²SCAN+rVV10": 1.51, "HSE06-D3(BJ)": 1.63, "rev-vdW-DF2": 1.41, "RPBE": 1.48}, {"member": "(10-10), at two bonded surface atoms (bare In and bare N)", "r²SCAN+rVV10": 0.77, "HSE06-D3(BJ)": 0.75, "rev-vdW-DF2": 0.76, "RPBE": 0.73}, {"member": "(11-20), at two bonded surface atoms (bare In and bare N)", "r²SCAN+rVV10": 1.21, "HSE06-D3(BJ)": 1.23, "rev-vdW-DF2": 1.2, "RPBE": 1.14, "ωB97M-V": 1.3}], "agreement": {"margin": 0.03, "all methods but RPBE": {"on_each_member's_sign": {"agree": 4, "disagree": 0}, "on_each_pair's_order": {"agree": 6, "disagree": 0}}, "all methods": {"on_each_member's_sign": {"agree": 4, "disagree": 0}, "on_each_pair's_order": {"agree": 6, "disagree": 0}}, "HSE06-D3(BJ) against r²SCAN+rVV10": {"on_each_member's_sign": {"agree": 4, "disagree": 0}, "on_each_pair's_order": {"agree": 6, "disagree": 0}, "mean_difference": 0.035, "mean_absolute_difference_as_percent_of_the_mean_size": 4.9, "mean_absolute_difference_in_changes_between_members_as_percent_of_their_mean_size": 9.3}, "rev-vdW-DF2 against r²SCAN+rVV10": {"on_each_member's_sign": {"agree": 4, "disagree": 0}, "on_each_pair's_order": {"agree": 6, "disagree": 0}, "mean_difference": -0.0375, "mean_absolute_difference_as_percent_of_the_mean_size": 4.1, "mean_absolute_difference_in_changes_between_members_as_percent_of_their_mean_size": 6.4}, "RPBE against r²SCAN+rVV10": {"on_each_member's_sign": {"agree": 4, "disagree": 0}, "on_each_pair's_order": {"agree": 6, "disagree": 0}, "mean_difference": -0.03, "mean_absolute_difference_as_percent_of_the_mean_size": 4.4, "mean_absolute_difference_in_changes_between_members_as_percent_of_their_mean_size": 6.2}}}, {"quantity": "the largest rise on the whole way from the reactants to the products, any desorption included, in eV", "methods_and_checks": ["Plane-wave PAW DFT on slabs in the DFT code, with no zero-point terms. A learned potential proposed the structures, r²SCAN+rVV10 converged them, and any other method is a single point on those. This sort of step missed our check against measurements. Against 3 measured activation energies of hydrides' and HCl's sticking on Si(001) and Ge(001), with zero-point terms added and the lowest of our mechanisms for each, r²SCAN+rVV10 was off by 0.33 eV on average (98% of their mean size), and too low in each. On the same structures the error was 0.26 eV (77%) in HSE06-D3(BJ), 0.21 eV (62%) in rev-vdW-DF2, 0.19 eV (57%) in RPBE. An apparent activation energy of sticking is only a rough measure of the saddle's energy from the gas. RPBE has no dispersion term, so can put a state that dispersion binds, as it does a large adsorbed molecule, far too high. The methods' agreement is therefore also counted without it."], "members": [{"member": "(000-1)-2×2 with metal adatoms, at an adatom and the nearest rest atom (bare In and bare N)", "r²SCAN+rVV10": 0.15, "HSE06-D3(BJ)": 0.17, "rev-vdW-DF2": 0.12, "RPBE": 0.17}, {"member": "(0001)-2×2 with metal adatoms, at an adatom and the nearest rest atom (bare In and bare In)", "note": "Its own record lists a doubt. One of its states has partly filled levels, and so no true spin state.", "r²SCAN+rVV10": 1.51, "HSE06-D3(BJ)": 1.63, "rev-vdW-DF2": 1.41, "RPBE": 1.48}, {"member": "(10-10), at two bonded surface atoms (bare In and bare N)", "r²SCAN+rVV10": 0.77, "HSE06-D3(BJ)": 0.75, "rev-vdW-DF2": 0.76, "RPBE": 0.73}, {"member": "(11-20), at two bonded surface atoms (bare In and bare N)", "r²SCAN+rVV10": 1.21, "HSE06-D3(BJ)": 1.23, "rev-vdW-DF2": 1.2, "RPBE": 1.14, "ωB97M-V": 1.3}], "agreement": {"margin": 0.03, "all methods but RPBE": {"on_each_member's_sign": {"agree": 4, "disagree": 0}, "on_each_pair's_order": {"agree": 6, "disagree": 0}}, "all methods": {"on_each_member's_sign": {"agree": 4, "disagree": 0}, "on_each_pair's_order": {"agree": 6, "disagree": 0}}, "HSE06-D3(BJ) against r²SCAN+rVV10": {"on_each_member's_sign": {"agree": 4, "disagree": 0}, "on_each_pair's_order": {"agree": 6, "disagree": 0}, "mean_difference": 0.035, "mean_absolute_difference_as_percent_of_the_mean_size": 4.9, "mean_absolute_difference_in_changes_between_members_as_percent_of_their_mean_size": 9.3}, "rev-vdW-DF2 against r²SCAN+rVV10": {"on_each_member's_sign": {"agree": 4, "disagree": 0}, "on_each_pair's_order": {"agree": 6, "disagree": 0}, "mean_difference": -0.0375, "mean_absolute_difference_as_percent_of_the_mean_size": 4.1, "mean_absolute_difference_in_changes_between_members_as_percent_of_their_mean_size": 6.4}, "RPBE against r²SCAN+rVV10": {"on_each_member's_sign": {"agree": 4, "disagree": 0}, "on_each_pair's_order": {"agree": 6, "disagree": 0}, "mean_difference": -0.03, "mean_absolute_difference_as_percent_of_the_mean_size": 4.4, "mean_absolute_difference_in_changes_between_members_as_percent_of_their_mean_size": 6.2}}}, {"quantity": "the saddle's energy from the gas, in eV", "methods_and_checks": ["Plane-wave PAW DFT on slabs in the DFT code, with no zero-point terms. A learned potential proposed the structures, r²SCAN+rVV10 converged them, and any other method is a single point on those. This sort of step missed our check against measurements. Against 3 measured activation energies of hydrides' and HCl's sticking on Si(001) and Ge(001), with zero-point terms added and the lowest of our mechanisms for each, r²SCAN+rVV10 was off by 0.33 eV on average (98% of their mean size), and too low in each. On the same structures the error was 0.26 eV (77%) in HSE06-D3(BJ), 0.21 eV (62%) in rev-vdW-DF2, 0.19 eV (57%) in RPBE. An apparent activation energy of sticking is only a rough measure of the saddle's energy from the gas. RPBE has no dispersion term, so can put a state that dispersion binds, as it does a large adsorbed molecule, far too high. The methods' agreement is therefore also counted without it."], "members": [{"member": "(000-1)-2×2 with metal adatoms, at an adatom and the nearest rest atom (bare In and bare N)", "r²SCAN+rVV10": -1.02, "HSE06-D3(BJ)": -1.03, "rev-vdW-DF2": -0.89, "RPBE": -0.44}, {"member": "(0001)-2×2 with metal adatoms, at an adatom and the nearest rest atom (bare In and bare In)", "note": "Its own record lists a doubt. One of its states has partly filled levels, and so no true spin state.", "r²SCAN+rVV10": 0.09, "HSE06-D3(BJ)": 0.16, "rev-vdW-DF2": 0.24, "RPBE": 0.76}, {"member": "(10-10), at two bonded surface atoms (bare In and bare N)", "r²SCAN+rVV10": -0.7, "HSE06-D3(BJ)": -0.71, "rev-vdW-DF2": -0.57, "RPBE": -0.16}, {"member": "(11-20), at two bonded surface atoms (bare In and bare N)", "r²SCAN+rVV10": -0.35, "HSE06-D3(BJ)": -0.33, "rev-vdW-DF2": -0.21, "RPBE": 0.23, "ωB97M-V": -0.27}], "agreement": {"margin": 0.03, "all methods but RPBE": {"on_each_member's_sign": {"agree": 4, "disagree": 0}, "on_each_pair's_order": {"agree": 6, "disagree": 0}}, "all methods": {"on_each_member's_sign": {"agree": 3, "disagree": 1}, "on_each_pair's_order": {"agree": 6, "disagree": 0}}, "HSE06-D3(BJ) against r²SCAN+rVV10": {"on_each_member's_sign": {"agree": 4, "disagree": 0}, "on_each_pair's_order": {"agree": 6, "disagree": 0}, "mean_difference": 0.0175, "mean_absolute_difference_as_percent_of_the_mean_size": 5.1, "mean_absolute_difference_in_changes_between_members_as_percent_of_their_mean_size": 7.3}, "rev-vdW-DF2 against r²SCAN+rVV10": {"on_each_member's_sign": {"agree": 4, "disagree": 0}, "on_each_pair's_order": {"agree": 6, "disagree": 0}, "mean_difference": 0.138, "mean_absolute_difference_as_percent_of_the_mean_size": 25.5, "mean_absolute_difference_in_changes_between_members_as_percent_of_their_mean_size": 1.9}, "RPBE against r²SCAN+rVV10": {"on_each_member's_sign": {"agree": 3, "disagree": 1}, "on_each_pair's_order": {"agree": 6, "disagree": 0}, "mean_difference": 0.593, "mean_absolute_difference_as_percent_of_the_mean_size": 109.7, "mean_absolute_difference_in_changes_between_members_as_percent_of_their_mean_size": 10.6}}}, {"quantity": "the adsorption energy, in eV", "methods_and_checks": ["Plane-wave PAW DFT on slabs in the DFT code, with no zero-point terms. A learned potential proposed the structures, r²SCAN+rVV10 converged them, and any other method is a single point on those. This sort of step missed our check against measurements. Against 3 measured activation energies of hydrides' and HCl's sticking on Si(001) and Ge(001), with zero-point terms added and the lowest of our mechanisms for each, r²SCAN+rVV10 was off by 0.33 eV on average (98% of their mean size), and too low in each. On the same structures the error was 0.26 eV (77%) in HSE06-D3(BJ), 0.21 eV (62%) in rev-vdW-DF2, 0.19 eV (57%) in RPBE. An apparent activation energy of sticking is only a rough measure of the saddle's energy from the gas. RPBE has no dispersion term, so can put a state that dispersion binds, as it does a large adsorbed molecule, far too high. The methods' agreement is therefore also counted without it."], "members": [{"member": "(000-1)-2×2 with metal adatoms, at an adatom and the nearest rest atom (bare In and bare N)", "r²SCAN+rVV10": -1.18, "HSE06-D3(BJ)": -1.2, "rev-vdW-DF2": -1.01, "RPBE": -0.61}, {"member": "(0001)-2×2 with metal adatoms, at an adatom and the nearest rest atom (bare In and bare In)", "note": "Its own record lists a doubt. One of its states has partly filled levels, and so no true spin state.", "r²SCAN+rVV10": -1.42, "HSE06-D3(BJ)": -1.47, "rev-vdW-DF2": -1.17, "RPBE": -0.71}, {"member": "(10-10), at two bonded surface atoms (bare In and bare N)", "r²SCAN+rVV10": -1.47, "HSE06-D3(BJ)": -1.46, "rev-vdW-DF2": -1.33, "RPBE": -0.9}, {"member": "(11-20), at two bonded surface atoms (bare In and bare N)", "r²SCAN+rVV10": -1.56, "HSE06-D3(BJ)": -1.55, "rev-vdW-DF2": -1.41, "RPBE": -0.91, "ωB97M-V": -1.57}], "agreement": {"margin": 0.03, "all methods but RPBE": {"on_each_member's_sign": {"agree": 4, "disagree": 0}, "on_each_pair's_order": {"agree": 5, "disagree": 0, "too_close_to_tell": 1}}, "all methods": {"on_each_member's_sign": {"agree": 4, "disagree": 0}, "on_each_pair's_order": {"agree": 4, "disagree": 0, "too_close_to_tell": 2}}, "HSE06-D3(BJ) against r²SCAN+rVV10": {"on_each_member's_sign": {"agree": 4, "disagree": 0}, "on_each_pair's_order": {"agree": 5, "disagree": 0, "too_close_to_tell": 1}, "mean_difference": -0.0125, "mean_absolute_difference_as_percent_of_the_mean_size": 1.6, "mean_absolute_difference_in_changes_between_members_as_percent_of_their_mean_size": 17.6}, "rev-vdW-DF2 against r²SCAN+rVV10": {"on_each_member's_sign": {"agree": 4, "disagree": 0}, "on_each_pair's_order": {"agree": 6, "disagree": 0}, "mean_difference": 0.177, "mean_absolute_difference_as_percent_of_the_mean_size": 12.6, "mean_absolute_difference_in_changes_between_members_as_percent_of_their_mean_size": 29.4}, "RPBE against r²SCAN+rVV10": {"on_each_member's_sign": {"agree": 4, "disagree": 0}, "on_each_pair's_order": {"agree": 5, "disagree": 0, "too_close_to_tell": 1}, "mean_difference": 0.625, "mean_absolute_difference_as_percent_of_the_mean_size": 44.4, "mean_absolute_difference_in_changes_between_members_as_percent_of_their_mean_size": 42.0}}}, {"quantity": "the reaction energy, in eV"}]}